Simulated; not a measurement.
{"series": "A molecule breaks one of a surface atom's bonds (the etchant: H₂O; the proton's relay: none; the surface: α-cristobalite SiO₂(101) with 4.9 single silanols per nm²; the site: 1; the atom's bonds to the solid: 3; the kind of bond: an end group's)", "what_changes": "the atom's end groups", "about": "These values are gathered from the members' own records, and the series may have further members that aren't given here. A pair of members is compared in the methods that have both. The methods disagree on it if two put it in opposite orders, each by more than any stated margin, and it's otherwise too close to tell if one is within that margin. Signs are counted likewise. A percentage is null where the mean size is within the margin. Agreement between methods doesn't show that they're right.", "quantities": [{"quantity": "the barrier from the lowest earlier minimum on the surface to the saddle, in eV"}, {"quantity": "the largest rise on the whole way from the reactants to the products, any desorption included, in eV"}, {"quantity": "the saddle's energy from the gas, in eV", "methods_and_checks": ["Plane-wave PAW DFT on slabs in VASP 6.6.1, with no zero-point terms. A learned potential proposed the structures, r²SCAN+rVV10 converged them, and any other method is a single point on those. Where 17 saddles from the same search were set against experiments, mostly for small molecules on silicon and metals, r²SCAN+rVV10's energy from the gas was off by 0.38 eV on average (70% of their mean size), and too low in 16. Against seven measured activation energies of eliminations from silanes, halodisilanes and germanes in the gas, r²SCAN+rVV10 with zero-point terms was off by 0.18 eV on average (8%), and missed our mark on the changes between like reactions (0.28 eV off, or about 100% of their mean size). On those molecules ωB97M-V (7%) and CCSD(T) (5%) met our marks. The highest step of one atom's removal didn't predict the measured activation energies of eight whole etches of Si and SiO₂, and missed our mark. Three of those, all by halogens or their atoms, had a stage for which no path to a stable product was found, and the other five were off by 0.8 eV on average (about 80%). These checks, and any counts of repeated searches, are from calculations in our DFT code, another code. The quickest 26 of 28 steps that were searched afresh in both codes had the same sort of outcome, though in one a search found only a part of the path. Their r²SCAN+rVV10 barriers and other energies differed by a mean 0.018 eV (under 2%), and by at most 0.05 eV but for two reaction energies (0.13 and 0.28 eV), whose searches probably found different products. The other 2 weren't compared. RPBE has no dispersion term, so can put a state that dispersion binds, as it does a large adsorbed molecule, far too high. The methods' agreement is therefore also counted without it. A value “on a cluster” is a hybrid's on the slab, corrected to the named method on a cluster that is cut from it, and so isn't independent of that hybrid's."], "agreement": {"margin": 0.03, "all methods but CCSD(T) on a cluster and RPBE and ωB97M-V on a cluster": {"on_each_pair's_order": {"agree": 27, "disagree": 0, "too_close_to_tell": 1}}, "all methods": {"on_each_pair's_order": {"agree": 27, "disagree": 0, "too_close_to_tell": 1}}, "HSE06-D3(BJ) against r²SCAN+rVV10": {"on_each_pair's_order": {"agree": 27, "disagree": 0, "too_close_to_tell": 1}, "mean_difference": 0.129, "mean_absolute_difference_as_percent_of_the_mean_size": 16.1}, "rev-vdW-DF2 against r²SCAN+rVV10": {"on_each_pair's_order": {"agree": 28, "disagree": 0}, "mean_difference": 0.02, "mean_absolute_difference_as_percent_of_the_mean_size": 3.1}, "CCSD(T) on a cluster against r²SCAN+rVV10": {"on_each_pair's_order": {"agree": 27, "disagree": 0, "too_close_to_tell": 1}, "mean_difference": 0.267, "mean_absolute_difference_as_percent_of_the_mean_size": 33.5}, "RPBE against r²SCAN+rVV10": {"on_each_pair's_order": {"agree": 28, "disagree": 0}, "mean_difference": 0.532, "mean_absolute_difference_as_percent_of_the_mean_size": 66.7}, "ωB97M-V on a cluster against r²SCAN+rVV10": {"on_each_pair's_order": {"agree": 27, "disagree": 0, "too_close_to_tell": 1}, "mean_difference": 0.15, "mean_absolute_difference_as_percent_of_the_mean_size": 18.8}}}, {"quantity": "the adsorption energy, in eV"}, {"quantity": "the reaction energy, in eV", "methods_and_checks": ["Plane-wave PAW DFT on slabs in VASP 6.6.1, with no zero-point terms. A learned potential proposed the structures, r²SCAN+rVV10 converged them, and any other method is a single point on those. Where 17 saddles from the same search were set against experiments, mostly for small molecules on silicon and metals, r²SCAN+rVV10's energy from the gas was off by 0.38 eV on average (70% of their mean size), and too low in 16. Against seven measured activation energies of eliminations from silanes, halodisilanes and germanes in the gas, r²SCAN+rVV10 with zero-point terms was off by 0.18 eV on average (8%), and missed our mark on the changes between like reactions (0.28 eV off, or about 100% of their mean size). On those molecules ωB97M-V (7%) and CCSD(T) (5%) met our marks. The highest step of one atom's removal didn't predict the measured activation energies of eight whole etches of Si and SiO₂, and missed our mark. Three of those, all by halogens or their atoms, had a stage for which no path to a stable product was found, and the other five were off by 0.8 eV on average (about 80%). These checks, and any counts of repeated searches, are from calculations in our DFT code, another code. The quickest 26 of 28 steps that were searched afresh in both codes had the same sort of outcome, though in one a search found only a part of the path. Their r²SCAN+rVV10 barriers and other energies differed by a mean 0.018 eV (under 2%), and by at most 0.05 eV but for two reaction energies (0.13 and 0.28 eV), whose searches probably found different products. The other 2 weren't compared. RPBE has no dispersion term, so can put a state that dispersion binds, as it does a large adsorbed molecule, far too high. The methods' agreement is therefore also counted without it. A value “on a cluster” is a hybrid's on the slab, corrected to the named method on a cluster that is cut from it, and so isn't independent of that hybrid's."], "agreement": {"margin": 0.03, "all methods but CCSD(T) on a cluster and RPBE and ωB97M-V on a cluster": {"on_each_pair's_order": {"agree": 26, "disagree": 0, "too_close_to_tell": 2}}, "all methods": {"on_each_pair's_order": {"agree": 26, "disagree": 0, "too_close_to_tell": 2}}, "HSE06-D3(BJ) against r²SCAN+rVV10": {"on_each_pair's_order": {"agree": 26, "disagree": 0, "too_close_to_tell": 2}, "mean_difference": 0.0925, "mean_absolute_difference_as_percent_of_the_mean_size": 13.9}, "rev-vdW-DF2 against r²SCAN+rVV10": {"on_each_pair's_order": {"agree": 27, "disagree": 0, "too_close_to_tell": 1}, "mean_difference": 0.065, "mean_absolute_difference_as_percent_of_the_mean_size": 9.8}, "RPBE against r²SCAN+rVV10": {"on_each_pair's_order": {"agree": 27, "disagree": 0, "too_close_to_tell": 1}, "mean_difference": 0.0587, "mean_absolute_difference_as_percent_of_the_mean_size": 14.8}, "CCSD(T) on a cluster against r²SCAN+rVV10": {"on_each_pair's_order": {"agree": 13, "disagree": 0, "too_close_to_tell": 2}, "mean_difference": 0.0183, "mean_absolute_difference_as_percent_of_the_mean_size": 5.5}, "ωB97M-V on a cluster against r²SCAN+rVV10": {"on_each_pair's_order": {"agree": 13, "disagree": 0, "too_close_to_tell": 2}, "mean_difference": 0.0517, "mean_absolute_difference_as_percent_of_the_mean_size": 6.8}}}]}